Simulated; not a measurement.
{"formula": "YSeF", "space_group": "Cmcm", "property": "large polarons", "method": {"name": "r²SCAN, by Fröhlich's model and Feynman's solution of it, from the band masses, the Born charges and the vibrations at Γ", "program": "dft", "known_error": "In our tests on six simple semiconductors and halides, the electrons' coupling lay within 20% of the value that follows from measurements in five (listed by Devreese, arXiv:cond-mat/0004497) and was half of it in CuCl (whose measured phonon we took from memory), and holes, edges of d or f bands and compounds of Pb, Bi or Po weren't tested."}, "notes": ["Spin–orbit coupling is left out. Where an edge is made of the levels of Se, other than s levels, it can change that carrier's mass severalfold, and the other values change with the mass.", "Masses are in electron masses, at the polar phonons' energy from each band edge, and α is the Fröhlich coupling. The model leaves out short-range forces, which can trap a carrier whatever its α.", "Here k is in the reciprocal vectors of the cell that is given.", "The remaining notes are on the crystal's structure and ground state.", "The gap in r²SCAN is typically 20 to 30% too narrow, by our tests."], "caution": "Some of these results are doubtful; see the notes after them.", "values": {"electron_frohlich_coupling": 5.36, "electron_polaron_binding_meV": 217, "electron_polaron_mass_m_e": null, "hole_frohlich_coupling": 2.45, "hole_polaron_binding_meV": 96, "hole_polaron_mass_m_e": 1.4, "mean_longitudinal_polar_phonon_meV": 37}, "structure": {"cell": {"a": 5.604, "b": 11.467, "c": 4.092}, "sites": [["Y", "4c", 0, 0.1457, 0.25], ["Se", "4c", 0, 0.6685, 0.25], ["F", "4c", 0, 0.9425, 0.25]], "relaxed_in": "r²SCAN", "starting_structure": "a calculated one from the Materials Project"}, "ground_state": {"method": "r²SCAN", "program": "dft", "energy_above_hull_meV_per_atom": 12, "magnetic_order": "none"}, "notes_on_the_results": {"notes": ["ε∞ is 4.70 and ε₀ is 12.1, and 1/ε∞ − 1/ε₀, as a mean over directions, is 0.132. The longitudinal polar modes that screen most lie between 21 and 50 meV.", "Electrons, at a point near k = (0, 1, 0.43): the conductivity mass is 2.5, and α uses ⟨√m⟩² = 4.1. Summed over the polar modes, α is 5.36, and with a mean phonon of 37 meV the length √(ħ/2mω) is 5.0 Å. The polaron is bound by 217 meV, and its mass is 14. With the band's anisotropy, the coupling is taken to add to the polaron's mass as α = 5.74 would in a round band. By direction and band, the masses run from about 1.7 to 17 or more, so one mass stands for them only roughly. The polaron's mass counts as no value, since at so strong a coupling it rises steeply with any error in α, and the carrier may trap itself.", "Holes, at Γ: the conductivity mass is 0.69, and α uses ⟨√m⟩² = 0.89. Summed over the polar modes, α is 2.45, and with a mean phonon of 38 meV the length √(ħ/2mω) is 10.6 Å. The polaron is bound by 96.0 meV, and its mass is 1.4. With the band's anisotropy, the coupling is taken to add to the polaron's mass as α = 3.38 would in a round band. By direction and band, the masses run from about 0.33 to 5.2 or more, so one mass stands for them only roughly.", "The remaining notes are on the crystal's structure and ground state.", "The crystal's relaxation began in space group Pnma with 12 atoms in the primitive cell, and ended within 0.03 Å of the higher symmetry of space group Cmcm."]}, "run_times": {"this_property": ["r²SCAN DFPT Γ-point phonons, permittivity and Born charges with their ground state (6 atoms, 64 k-points, further k-points of its own for the field's response): 1.9 min on 4 vCPUs (Intel Xeon Platinum 8259CL).", "r²SCAN single point with band energies, 2 runs (6 atoms, 64 k-points): 12 s (bands at 56 k-points) and 15 s (bands at 98 k-points) on 4 vCPUs (Intel Xeon).", "Together these used 9.5 vCPU-minutes."]}}